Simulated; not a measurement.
{"formula": "ZrGe2F8", "space_group": "C2/m", "property": "refractive index and optical absorption", "method": {"name": "r²SCAN+rVV10 by independent particles, moved to HSE06's gap, without excitons, local fields, phonons or spin–orbit coupling", "program": "dft", "known_error": "In our tests on 54 crystals with direct gaps over 1.2 eV, it missed the refractive index measured below the gap by 3% on average, while Abbe numbers were about a quarter too high, and absorption near the edge was often only half the measured."}, "notes": ["Local fields would lower the index and the absorption most for light polarised perpendicular to its layers. In our tests on four layered semiconductors, that index less the one within the layers was 0.2 to 0.6 too high, so a large birefringence may be half the real one, and a small one many times too small or of the wrong sign.", "The onsets rest on HSE06's gap, which is too narrow in such halides, and leave out excitons, which lower a real edge and so take back part of that error. In our tests on five, that gap lay from 1.5 eV under the measured edge of absorption to 0.3 above it.", "Coordinates of k are in the reciprocal axes of the conventional cell.", "The remaining notes are on the crystal's structure and ground state.", "The gap of a halide in r²SCAN+rVV10 is typically 25 to 35% too narrow, by our tests."], "values": {"refractive_index_at_long_wavelengths": 1.65, "electronic_permittivity": 2.71, "refractive_index_at_589_nm": 1.67, "refractive_index_at_589_nm_by_polarisation": {"at 5° from c": 1.63, "nearly perpendicular to the bc plane": 1.69, "along b": 1.69}, "birefringence_at_long_wavelengths": 0.052, "birefringence_at_589_nm": 0.058, "abbe_number": 38, "onset_of_direct_absorption_at_1_per_μm_eV": 5.77, "onset_above_band_gap_eV": 0.12, "onset_of_direct_absorption_at_10_per_μm_eV": 5.82, "direct_absorption_at_589_nm_per_μm": 0, "efficiency_of_an_ideal_solar_cell_0.5_μm_thick_by_direct_absorption_percent": 0.0}, "structure": {"cell": {"a": 9.225, "b": 7.263, "c": 5.099, "beta": 104.2}, "sites": [["Zr", "2a", 0, 0, 0], ["Ge", "4i", 0.3564, 0, 0.715], ["F", "4i", 0.1318, 0, 0.7325], ["F", "4i", 0.3838, 0, 0.0834], ["F", "8j", 0.1283, 0.1972, 0.2183]], "relaxed_in": "r²SCAN+rVV10", "starting_structure": "a calculated one from the Alexandria database"}, "ground_state": {"method": "r²SCAN+rVV10", "program": "dft", "energy_above_hull_meV_per_atom": 78, "magnetic_order": "none"}, "notes_on_the_results": {"notes": ["Every transition is moved up by 0.96 eV, which makes the least direct gap 5.77 eV, as in HSE06. The band gap in HSE06 is 5.65 eV, and without phonons nothing is absorbed between the two.", "The transition across r²SCAN+rVV10's least direct gap, at a point near k = (0.56, 0, −0.39), is weak: its Kane energy 2|p|²/m is 0.28 eV, as a mean over polarisations. The first transition at that point whose mean Kane energy is 1 eV or more lies 0.90 eV higher. But absorption is strong just above that gap, so the transition across the least direct gap doesn't describe the edge.", "Some polarisation reaches 1 per μm at 5.77 eV, and at 5.86 eV all of them do, a spread of 0.08 eV. The first polarisation lies at 23° from a and the last at 32° from c, 85° apart.", "Up to 13 eV, the mean ε₂, smoothed, has peaks of 1.3 at 6.0 eV, 2.9 at 7.2 eV and 4.9 at 9.2 eV."]}, "run_times": {"this_property": ["HSE06 single point with band energies (11 atoms, 36 k-points, bands at 11 k-points): 19 s on 16 vCPUs (AMD EPYC).", "r²SCAN+rVV10 single point with independent-particle optics, 2 runs (11 atoms, 105 k-points): 21 s (1 k-point for the optics, 28 empty bands) and 3.2 min (41 empty bands) on 4 vCPUs (AMD EPYC).", "Together these used 19 vCPU-minutes."]}}